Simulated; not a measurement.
{"pair": "F–As", "atomic_numbers": [9, 33], "series": ["Short-range repulsion between F and another atom", "Short-range repulsion between As and another atom"], "about": "The energy of two neutral atoms as they're pushed together, over that of the separate atoms in the same method. It sets how an ion scatters and slows in plasma etching, sputtering and implantation. Each value is that of the lowest electronic state found with the nuclei at rest. A real collision can be too fast to stay in that state, and can eject electrons, and in a solid the neighbours change the last few eV.", "method": "All-electron calculations in PySCF, spin-unrestricted, with scalar relativity (spin-free X2C), Gaussian nuclei, density fitting and no spin–orbit coupling. The basis is Dyall's uncontracted all-electron triple-zeta one, to which we added even-tempered diffuse functions, and d and f functions in its gaps. It has no counterpoise correction. Of the functionals, r²SCAN is the main one, and only ωB97M-V has a term for dispersion.", "search": "At each distance r²SCAN searched the spins and the numbers of filled σ, π, δ and φ orbitals, in the like double-zeta basis, with real orbitals and the symmetry C2v. It moved one electron at a time, tried the neighbouring distances' configurations and orbitals, and tried opposite spins on the two atoms. The other methods ranked up to twelve of its configurations within 2 eV of its lowest, in that basis. Its own lowest few and each of theirs were then run in the triple-zeta basis, where each method gives its lowest. They all start from r²SCAN's orbitals, so they can miss a state that it puts higher or lacks, as where Hartree–Fock would part the two spins further, or slide into another of the same symmetry. No solution's stability was tested, so one may be a saddle point, and too high. For each free atom, up to eight within 2 eV were run in every method. A d-block atom was also run from every high-spin filling of its s and d orbitals, and of their hybrids. Under about 100 eV, Hartree–Fock then made a like search of its own for the pair, and gives the lower of its two results. MP2 and CCSD(T) weren't run on that search's states.", "correlated_methods": "CCSD(T) is unrestricted MP2 in the triple-zeta basis, plus the difference between CCSD(T) and MP2 in the double-zeta one, without its highest empty orbitals. For the pair it's the lowest over the configurations that are lowest in r²SCAN, ωB97M-V or MP2. A run with an amplitude over 0.6 has broken down, and isn't counted, for the pair or for an atom. CCSD(T) also needs the same Hartree–Fock determinant in both bases. So under 100 eV it isn't given where a jump in the difference between their MP2 correlation energies suggests otherwise, as at about 0.2% of points. MP2 and CCSD(T) correlate the outer 32 of the 42 electrons, and are given only at distances where a gap still lies between those and the rest. In MP2 tests of four heavy pairs that freeze shallow shells, that raised the repulsion by up to 4% at 20 to 110 eV, and by up to 16% at a few eV.", "formulas": "ZBL, Kr–C and Molière aren't calculations of this pair. They're the general screened Coulomb formulas that simulators of sputtering and implantation use, with the last two on Firsov's screening length, as in SDTrimSP's manual (Mutzke et al., report IPP 2019-02).", "numerical_checks": "A sample of 89 pairs was searched again, about twice as widely. Atoms with open d shells are the hardest to search, and there is one such atom in 39 of those pairs, and two in 14. Of the sample's 1845 distances, the second search was over 0.05 eV lower at 5 (at worst by 0.08 eV, for Mg–La at 2.2 Å, or 4% of its energy of 2.11 eV), and the first at 4 (at worst by 0.12 eV, for Br–Zr at 2 Å, or 7.1% of its energy of -1.67 eV). At 24 test geometries of 12 pairs, a much finer grid, exact integrals on the same density, and dropping fewer nearly dependent functions each moved r²SCAN's repulsion by at most 0.004 eV, and at most 0.7%.", "lab_check": "This sort of pair hasn't been checked against measurements, which we have only for pairs of noble gases. Pairs of noble gases missed our check against 26 curves of 14 pairs, which were fitted to the scattering of fast beams between 1954 and 1974, and mostly come from one review (Leonas, Sov. Phys. Usp. 15, 266 (1973)). At the middles of those curves, from 0.4 to 78 eV, r²SCAN's closest approach is off by a mean 5.4% (the mark was 5%, the signed mean is +3.7% and the worst 13%), CCSD(T)'s by 5.4% and the ZBL formula's by 9.7%. In its changes between pairs, of a mean 0.61 Å, r²SCAN is off by 21% (the mark was a third), with the right sign in 219 of the 222 over 0.1 Å.", "doubts": ["Some of these results are doubtful; see the notes after them."], "free_atoms_in_r²SCAN": {"F": {"spin": 1, "highest_filled_level_eV": -10.77}, "As": {"spin": 3, "highest_filled_level_eV": -6.31}}, "energies_eV": [{"distance_Å": 0.15, "r²SCAN": 9933.3, "LDA": 9922.1, "PBE0": 9931.4, "ωB97M-V": 9934.1, "Hartree–Fock": 9936.1, "MP2": 9933.2, "CCSD(T)": 9932.9, "ZBL": 10048.6, "Kr–C": 10122.7, "Molière": 9708.8}, {"distance_Å": 0.2, "r²SCAN": 5701.6, "LDA": 5691.3, "PBE0": 5699.9, "ωB97M-V": 5702.3, "Hartree–Fock": 5704.1, "MP2": 5700.9, "CCSD(T)": 5700.6, "ZBL": 5795.6, "Kr–C": 5885.2, "Molière": 5682.9}, {"distance_Å": 0.25, "r²SCAN": 3655.2, "LDA": 3645.2, "PBE0": 3654.4, "ωB97M-V": 3656.7, "Hartree–Fock": 3660.6, "MP2": 3657.4, "CCSD(T)": 3656.6, "ZBL": 3629.0, "Kr–C": 3730.9, "Molière": 3656.0}, {"distance_Å": 0.3, "r²SCAN": 2418.7, "LDA": 2410.7, "PBE0": 2418.1, "ωB97M-V": 2420.1, "Hartree–Fock": 2423.9, "MP2": 2420.2, "CCSD(T)": 2420.3, "ZBL": 2401.3, "Kr–C": 2501.3, "Molière": 2508.3}, {"distance_Å": 0.35, "r²SCAN": 1636.1, "LDA": 1629.5, "PBE0": 1635.6, "ωB97M-V": 1637.2, "Hartree–Fock": 1640.2, "MP2": 1636.8, "CCSD(T)": 1636.9, "ZBL": 1655.0, "Kr–C": 1744.3, "Molière": 1801.5}, {"distance_Å": 0.4, "r²SCAN": 1140.0, "LDA": 1134.2, "PBE0": 1139.6, "ωB97M-V": 1140.9, "Hartree–Fock": 1143.9, "MP2": 1140.5, "CCSD(T)": 1140.7, "ZBL": 1177.4, "Kr–C": 1253.0, "Molière": 1337.7}, {"distance_Å": 0.45, "r²SCAN": 816.9, "LDA": 811.5, "PBE0": 816.5, "ωB97M-V": 817.6, "Hartree–Fock": 820.3, "MP2": 817.4, "CCSD(T)": 817.4, "ZBL": 859.5, "Kr–C": 921.3, "Molière": 1018.3}, {"distance_Å": 0.5, "r²SCAN": 599.4, "LDA": 594.6, "PBE0": 599.1, "ωB97M-V": 600.1, "Hartree–Fock": 602.3, "MP2": 599.9, "CCSD(T)": 599.9, "ZBL": 640.8, "Kr–C": 690.5, "Molière": 789.7}, {"distance_Å": 0.6, "r²SCAN": 343.4, "LDA": 339.1, "PBE0": 343.0, "ωB97M-V": 343.7, "Hartree–Fock": 346.3, "MP2": 343.7, "CCSD(T)": 343.7, "ZBL": 374.7, "Kr–C": 406.4, "Molière": 494.2}, {"distance_Å": 0.7, "r²SCAN": 207.3, "LDA": 203.7, "PBE0": 207.2, "ωB97M-V": 208.0, "Hartree–Fock": 211.2, "MP2": 207.7, "CCSD(T)": 208.2, "ZBL": 230.6, "Kr–C": 251.1, "Molière": 320.7}, {"distance_Å": 0.8, "r²SCAN": 122.1, "LDA": 119.1, "PBE0": 122.0, "ωB97M-V": 122.6, "Hartree–Fock": 125.3, "MP2": 122.1, "CCSD(T)": 122.6, "ZBL": 147.5, "Kr–C": 161.2, "Molière": 213.2}, {"distance_Å": 0.9, "r²SCAN": 69.15, "LDA": 66.8, "PBE0": 69.18, "ωB97M-V": 69.57, "Hartree–Fock": 71.64, "MP2": 69.16, "CCSD(T)": 69.54, "ZBL": 97.21, "Kr–C": 106.6, "Molière": 144.2}, {"distance_Å": 1.0, "r²SCAN": 37.51, "LDA": 35.59, "PBE0": 37.58, "ωB97M-V": 37.86, "Hartree–Fock": 39.56, "MP2": 37.53, "CCSD(T)": 37.82, "ZBL": 65.58, "Kr–C": 72.13, "Molière": 98.86}, {"distance_Å": 1.1, "r²SCAN": 19.0, "LDA": 17.35, "PBE0": 19.09, "ωB97M-V": 19.28, "Hartree–Fock": 20.85, "MP2": 19.04, "CCSD(T)": 19.27, "ZBL": 45.13, "Kr–C": 49.74, "Molière": 68.46}, {"distance_Å": 1.2, "r²SCAN": 8.287, "LDA": 6.812, "PBE0": 8.391, "ωB97M-V": 8.504, "Hartree–Fock": 10.06, "MP2": 8.34, "CCSD(T)": 8.542, "ZBL": 31.59, "Kr–C": 34.8, "Molière": 47.82}, {"distance_Å": 1.3, "r²SCAN": 2.162, "LDA": 0.8, "PBE0": 2.273, "ωB97M-V": 2.329, "Hartree–Fock": 3.948, "MP2": 2.231, "CCSD(T)": 2.418, "ZBL": 22.44, "Kr–C": 24.64, "Molière": 33.63}, {"distance_Å": 1.4, "r²SCAN": -1.265, "LDA": -2.554, "PBE0": -1.148, "ωB97M-V": -1.137, "Hartree–Fock": 0.573, "MP2": -1.183, "CCSD(T)": -1.003, "ZBL": 16.17, "Kr–C": 17.61, "Molière": 23.8}, {"distance_Å": 1.5, "r²SCAN": -3.097, "LDA": -4.341, "PBE0": -2.974, "ωB97M-V": -2.999, "Hartree–Fock": -1.185, "MP2": -3.006, "CCSD(T)": -2.829, "ZBL": 11.79, "Kr–C": 12.69, "Molière": 16.93}], "closest_approach": {"about": "The turning point of a head-on collision with that energy in the centre-of-mass frame, by interpolating each method's energies.", "values": [{"energy_eV": 1, "distance_Å": {"r²SCAN": 1.328, "LDA": 1.296, "PBE0": 1.331, "ωB97M-V": 1.332, "Hartree–Fock": 1.383, "MP2": 1.33, "CCSD(T)": 1.334, "ZBL": 2.426, "Kr–C": 2.327, "Molière": 2.372}, "formulas'_errors_in_%_of_r²SCAN's_distance": {"ZBL": 82.7, "Kr–C": 75.3, "Molière": 78.7}, "of_the_methods_but_Hartree–Fock": {"spread_in_%_of_r²SCAN's_distance": 2.9, "against_ZBL": "all stop the atoms closer together"}}, {"energy_eV": 3, "distance_Å": {"r²SCAN": 1.282, "LDA": 1.256, "PBE0": 1.285, "ωB97M-V": 1.286, "Hartree–Fock": 1.322, "MP2": 1.284, "CCSD(T)": 1.288, "ZBL": 1.981, "Kr–C": 1.961, "Molière": 2.026}, "formulas'_errors_in_%_of_r²SCAN's_distance": {"ZBL": 54.5, "Kr–C": 52.9, "Molière": 58.0}, "of_the_methods_but_Hartree–Fock": {"spread_in_%_of_r²SCAN's_distance": 2.4, "against_ZBL": "all stop the atoms closer together"}}, {"energy_eV": 10, "distance_Å": {"r²SCAN": 1.18, "LDA": 1.163, "PBE0": 1.181, "ωB97M-V": 1.182, "Hartree–Fock": 1.201, "MP2": 1.18, "CCSD(T)": 1.183, "ZBL": 1.554, "Kr–C": 1.574, "Molière": 1.657}, "formulas'_errors_in_%_of_r²SCAN's_distance": {"ZBL": 31.7, "Kr–C": 33.4, "Molière": 40.5}, "of_the_methods_but_Hartree–Fock": {"spread_in_%_of_r²SCAN's_distance": 1.6, "against_ZBL": "all stop the atoms closer together"}}, {"energy_eV": 30, "distance_Å": {"r²SCAN": 1.034, "LDA": 1.025, "PBE0": 1.035, "ωB97M-V": 1.036, "Hartree–Fock": 1.044, "MP2": 1.034, "CCSD(T)": 1.036, "ZBL": 1.215, "Kr–C": 1.243, "Molière": 1.333}, "formulas'_errors_in_%_of_r²SCAN's_distance": {"ZBL": 17.4, "Kr–C": 20.1, "Molière": 28.9}, "of_the_methods_but_Hartree–Fock": {"spread_in_%_of_r²SCAN's_distance": 1.0, "against_ZBL": "all stop the atoms closer together"}}, {"energy_eV": 100, "distance_Å": {"r²SCAN": 0.836, "LDA": 0.831, "PBE0": 0.836, "ωB97M-V": 0.837, "Hartree–Fock": 0.841, "MP2": 0.836, "CCSD(T)": 0.837, "ZBL": 0.893, "Kr–C": 0.916, "Molière": 0.997}, "formulas'_errors_in_%_of_r²SCAN's_distance": {"ZBL": 6.8, "Kr–C": 9.6, "Molière": 19.3}, "of_the_methods_but_Hartree–Fock": {"spread_in_%_of_r²SCAN's_distance": 0.7, "against_ZBL": "all stop the atoms closer together"}}, {"energy_eV": 300, "distance_Å": {"r²SCAN": 0.626, "LDA": 0.624, "PBE0": 0.626, "ωB97M-V": 0.627, "Hartree–Fock": 0.628, "MP2": 0.627, "CCSD(T)": 0.627, "ZBL": 0.645, "Kr–C": 0.662, "Molière": 0.716}, "formulas'_errors_in_%_of_r²SCAN's_distance": {"ZBL": 2.9, "Kr–C": 5.7, "Molière": 14.3}, "of_the_methods_but_Hartree–Fock": {"spread_in_%_of_r²SCAN's_distance": 0.5, "against_ZBL": "all stop the atoms closer together"}}, {"energy_eV": 1000, "distance_Å": {"r²SCAN": 0.4192, "LDA": 0.4184, "PBE0": 0.4192, "ωB97M-V": 0.4193, "Hartree–Fock": 0.4198, "MP2": 0.4193, "CCSD(T)": 0.4193, "ZBL": 0.4255, "Kr–C": 0.4363, "Molière": 0.4535}, "formulas'_errors_in_%_of_r²SCAN's_distance": {"ZBL": 1.5, "Kr–C": 4.1, "Molière": 8.2}, "of_the_methods_but_Hartree–Fock": {"spread_in_%_of_r²SCAN's_distance": 0.2, "against_ZBL": "all stop the atoms closer together"}}, {"energy_eV": 3000, "distance_Å": {"r²SCAN": 0.2735, "LDA": 0.2732, "PBE0": 0.2735, "ωB97M-V": 0.2736, "Hartree–Fock": 0.2738, "MP2": 0.2736, "CCSD(T)": 0.2736, "ZBL": 0.2723, "Kr–C": 0.2766, "Molière": 0.2754}, "formulas'_errors_in_%_of_r²SCAN's_distance": {"ZBL": -0.4, "Kr–C": 1.1, "Molière": 0.7}, "of_the_methods_but_Hartree–Fock": {"spread_in_%_of_r²SCAN's_distance": 0.2, "against_ZBL": "all stop the atoms farther apart"}}]}, "momentum_transfer_cross_section": {"about": "The classical scattering integral of 1 − cos θ over the impact area, at that energy in the centre-of-mass frame, by our own quadrature. A calculated curve counts only where it's positive, so the pair's attraction is left out. The nuclear stopping is the energy that the moving atom loses to one at rest, integrated over the impact area, and so is that area times half its loss in a head-on collision. It's for the elements' mean masses, and leaves out electronic stopping.", "values": [{"energy_eV": 100, "area_Å²": {"r²SCAN": 2.55, "LDA": 2.52, "PBE0": 2.55, "ωB97M-V": 2.56, "Hartree–Fock": 2.58, "MP2": 2.55, "CCSD(T)": 2.56, "ZBL": 3.05, "Kr–C": 3.21, "Molière": 3.78}, "formulas'_errors_in_%_of_r²SCAN's_area": {"ZBL": 19.4, "Kr–C": 25.7, "Molière": 47.8}, "nuclear_stopping": {"F on As": {"energy_in_the_laboratory_eV": 125, "eV_Å²": {"r²SCAN": 103.0, "ZBL": 123.0}}, "As on F": {"energy_in_the_laboratory_eV": 494, "eV_Å²": {"r²SCAN": 408.0, "ZBL": 486.0}}}}, {"energy_eV": 300, "area_Å²": {"r²SCAN": 1.55, "LDA": 1.54, "PBE0": 1.55, "ωB97M-V": 1.56, "Hartree–Fock": 1.57, "MP2": 1.55, "CCSD(T)": 1.56, "ZBL": 1.65, "Kr–C": 1.74, "Molière": 2.06}, "formulas'_errors_in_%_of_r²SCAN's_area": {"ZBL": 6.4, "Kr–C": 12.2, "Molière": 32.9}, "nuclear_stopping": {"F on As": {"energy_in_the_laboratory_eV": 376, "eV_Å²": {"r²SCAN": 189.0, "ZBL": 201.0}}, "As on F": {"energy_in_the_laboratory_eV": 1483, "eV_Å²": {"r²SCAN": 744.0, "ZBL": 791.0}}}}, {"energy_eV": 1000, "area_Å²": {"r²SCAN": 0.733, "LDA": 0.729, "PBE0": 0.733, "ωB97M-V": 0.734, "Hartree–Fock": 0.735, "MP2": 0.734, "CCSD(T)": 0.733, "ZBL": 0.759, "Kr–C": 0.8, "Molière": 0.902}, "formulas'_errors_in_%_of_r²SCAN's_area": {"ZBL": 3.5, "Kr–C": 9.1, "Molière": 23.0}, "nuclear_stopping": {"F on As": {"energy_in_the_laboratory_eV": 1254, "eV_Å²": {"r²SCAN": 297.0, "ZBL": 307.0}}, "As on F": {"energy_in_the_laboratory_eV": 4944, "eV_Å²": {"r²SCAN": 1170.0, "ZBL": 1210.0}}}}, {"energy_eV": 3000, "area_Å²": {"r²SCAN": 0.331, "LDA": 0.33, "PBE0": 0.331, "ωB97M-V": 0.331, "Hartree–Fock": 0.331, "MP2": 0.331, "CCSD(T)": 0.331, "ZBL": 0.332, "Kr–C": 0.346, "Molière": 0.359}, "formulas'_errors_in_%_of_r²SCAN's_area": {"ZBL": 0.3, "Kr–C": 4.7, "Molière": 8.5}, "nuclear_stopping": {"F on As": {"energy_in_the_laboratory_eV": 3761, "eV_Å²": {"r²SCAN": 402.0, "ZBL": 403.0}}, "As on F": {"energy_in_the_laboratory_eV": 14831, "eV_Å²": {"r²SCAN": 1580.0, "ZBL": 1590.0}}}}]}, "electronic_states": {"about": "In r²SCAN. The screening is the energy as a share of the bare nuclei's repulsion. The spin is the excess of electrons with one spin over those with the other, or 2S. Where S² is well over S(S + 1), the determinant mixes several spin states, and its spin needn't be the true ground state's. Other methods' spins are given where their lowest configuration's differs. A dipole is positive if the second atom's end is. The next configuration's energy is over the lowest's, and is given only where one that was run lies within 1 eV. It has to differ in its numbers of σ, π, δ or φ electrons, or of doubly filled orbitals.", "values": [{"distance_Å": 0.15, "screening": 0.348, "electrons": "18 σ, 20 π, 4 δ", "spin": 0, "S²": 0.0, "highest_filled_level_eV": -2.79, "dipole_D": -6.12, "spin_in_other_methods": {"Hartree–Fock": 2}, "next_configuration_eV": 0.5, "starts_tried": 16}, {"distance_Å": 0.2, "screening": 0.267, "electrons": "18 σ, 20 π, 4 δ", "spin": 0, "S²": 0.0, "highest_filled_level_eV": -3.24, "dipole_D": -5.54, "spin_in_other_methods": {"Hartree–Fock": 2}, "next_configuration_eV": 0.89, "starts_tried": 17}, {"distance_Å": 0.25, "screening": 0.214, "electrons": "19 σ, 19 π, 4 δ", "spin": 2, "S²": 2.01, "highest_filled_level_eV": -3.03, "dipole_D": -3.08, "next_configuration_eV": 0.95, "starts_tried": 19}, {"distance_Å": 0.3, "screening": 0.17, "electrons": "20 σ, 18 π, 4 δ", "spin": 2, "S²": 2.01, "highest_filled_level_eV": -3.09, "dipole_D": -2.39, "starts_tried": 17}, {"distance_Å": 0.35, "screening": 0.134, "electrons": "20 σ, 18 π, 4 δ", "spin": 2, "S²": 2.0, "highest_filled_level_eV": -3.58, "dipole_D": -1.31, "starts_tried": 16}, {"distance_Å": 0.4, "screening": 0.107, "electrons": "20 σ, 18 π, 4 δ", "spin": 2, "S²": 2.0, "highest_filled_level_eV": -4.43, "dipole_D": -0.06, "starts_tried": 16}, {"distance_Å": 0.45, "screening": 0.086, "electrons": "20 σ, 18 π, 4 δ", "spin": 2, "S²": 2.03, "highest_filled_level_eV": -4.3, "dipole_D": 0.98, "next_configuration_eV": 0.41, "starts_tried": 17}, {"distance_Å": 0.5, "screening": 0.0701, "electrons": "19 σ, 19 π, 4 δ", "spin": 2, "S²": 2.01, "highest_filled_level_eV": -4.2, "dipole_D": -0.36, "next_configuration_eV": 0.3, "starts_tried": 15}, {"distance_Å": 0.6, "screening": 0.0482, "electrons": "18 σ, 20 π, 4 δ", "spin": 0, "S²": 0.0, "highest_filled_level_eV": -4.08, "dipole_D": -4.06, "next_configuration_eV": 0.92, "starts_tried": 9}, {"distance_Å": 0.7, "screening": 0.0339, "electrons": "20 σ, 18 π, 4 δ", "spin": 2, "S²": 2.01, "highest_filled_level_eV": -3.85, "dipole_D": -3.72, "next_configuration_eV": 0.46, "starts_tried": 16}, {"distance_Å": 0.8, "screening": 0.0228, "electrons": "20 σ, 18 π, 4 δ", "spin": 2, "S²": 2.01, "highest_filled_level_eV": -4.28, "dipole_D": -3.44, "starts_tried": 12}, {"distance_Å": 0.9, "screening": 0.0146, "electrons": "20 σ, 18 π, 4 δ", "spin": 2, "S²": 2.01, "highest_filled_level_eV": -4.09, "dipole_D": -3.07, "starts_tried": 11}, {"distance_Å": 1.0, "screening": 0.00877, "electrons": "20 σ, 18 π, 4 δ", "spin": 2, "S²": 2.01, "highest_filled_level_eV": -4.14, "dipole_D": -2.68, "starts_tried": 10}, {"distance_Å": 1.1, "screening": 0.00489, "electrons": "20 σ, 18 π, 4 δ", "spin": 2, "S²": 2.01, "highest_filled_level_eV": -4.3, "dipole_D": -2.22, "starts_tried": 10}, {"distance_Å": 1.2, "screening": 0.00233, "electrons": "20 σ, 18 π, 4 δ", "spin": 2, "S²": 2.01, "highest_filled_level_eV": -4.52, "dipole_D": -1.68, "starts_tried": 8}, {"distance_Å": 1.3, "screening": 0.000657, "electrons": "20 σ, 18 π, 4 δ", "spin": 2, "S²": 2.01, "highest_filled_level_eV": -4.78, "dipole_D": -1.11, "starts_tried": 8}, {"distance_Å": 1.4, "screening": -0.000414, "electrons": "20 σ, 18 π, 4 δ", "spin": 2, "S²": 2.01, "highest_filled_level_eV": -5.05, "dipole_D": -0.5, "starts_tried": 8}, {"distance_Å": 1.5, "screening": -0.00109, "electrons": "20 σ, 18 π, 4 δ", "spin": 2, "S²": 2.01, "highest_filled_level_eV": -5.33, "dipole_D": 0.11, "starts_tried": 8}]}, "convergence_with_the_basis": [{"distance_Å": 0.3, "r²SCAN_eV": {"double_zeta": 2441.1, "triple_zeta": 2418.7, "quadruple_zeta": 2417.1}, "triple_over_quadruple_in_%": 0.1}, {"distance_Å": 0.6, "r²SCAN_eV": {"double_zeta": 347.7, "triple_zeta": 343.4, "quadruple_zeta": 342.9}, "triple_over_quadruple_in_%": 0.1}, {"distance_Å": 1.0, "r²SCAN_eV": {"double_zeta": 37.76, "triple_zeta": 37.51, "quadruple_zeta": 37.46}, "triple_over_quadruple_in_%": 0.1}, {"distance_Å": 1.3, "r²SCAN_eV": {"double_zeta": 2.262, "triple_zeta": 2.162, "quadruple_zeta": 2.142}, "triple_over_quadruple_in_%": 0.9}], "against_VASP": {"about": "How close VASP's PAW files can come. These are other runs than those above: r²SCAN without spin and with Fermi smearing of 0.3 eV, for the pair and its atoms, so that both codes treat spin and occupations alike. The values are free energies. VASP had its PBE-made files, a cubic box of 11 Å and the stated cutoff. Its error is against PySCF with all electrons, and includes those of its frozen cores, its overlapping spheres, its cutoff and its box, and that of PySCF's basis. The box's reached 3.5% in tests with Cs, at 3 eV. VASP's error is given as a percentage only where the all-electron repulsion is over 3 eV. A null is a run that didn't converge or finish, as VASP's may not where its spheres overlap far.", "values": [{"distance_Å": 0.7, "all_electrons_eV": 205.9, "VASP_eV": {"F and As at 400 eV": 155.8, "F and As_d at 400 eV": 258.3, "F_h_GW and As_sv_GW at 900 eV": 239.7}, "error_in_%": {"F and As at 400 eV": -24.3, "F and As_d at 400 eV": 25.4, "F_h_GW and As_sv_GW at 900 eV": 16.4}}, {"distance_Å": 0.8, "all_electrons_eV": 120.8, "VASP_eV": {"F and As at 400 eV": 92.76, "F and As_d at 400 eV": 138.2, "F_h_GW and As_sv_GW at 900 eV": 130.0}, "error_in_%": {"F and As at 400 eV": -23.2, "F and As_d at 400 eV": 14.3, "F_h_GW and As_sv_GW at 900 eV": 7.5}}, {"distance_Å": 0.9, "all_electrons_eV": 67.9, "VASP_eV": {"F and As at 400 eV": 54.27, "F and As_d at 400 eV": 70.19, "F_h_GW and As_sv_GW at 900 eV": 71.03}, "error_in_%": {"F and As at 400 eV": -20.1, "F and As_d at 400 eV": 3.4, "F_h_GW and As_sv_GW at 900 eV": 4.6}}, {"distance_Å": 1.0, "all_electrons_eV": 36.27, "VASP_eV": {"F and As at 400 eV": 30.73, "F and As_d at 400 eV": 33.38, "F_h_GW and As_sv_GW at 900 eV": 37.44}, "error_in_%": {"F and As at 400 eV": -15.3, "F and As_d at 400 eV": -8.0, "F_h_GW and As_sv_GW at 900 eV": 3.2}}, {"distance_Å": 1.1, "all_electrons_eV": 17.76, "VASP_eV": {"F and As at 400 eV": 16.12, "F and As_d at 400 eV": 14.49, "F_h_GW and As_sv_GW at 900 eV": 18.06}, "error_in_%": {"F and As at 400 eV": -9.3, "F and As_d at 400 eV": -18.4, "F_h_GW and As_sv_GW at 900 eV": 1.7}}, {"distance_Å": 1.2, "all_electrons_eV": 7.058, "VASP_eV": {"F and As at 400 eV": 6.96, "F and As_d at 400 eV": 5.048, "F_h_GW and As_sv_GW at 900 eV": 7.131}, "error_in_%": {"F and As at 400 eV": -1.4, "F and As_d at 400 eV": -28.5, "F_h_GW and As_sv_GW at 900 eV": 1.0}}, {"distance_Å": 1.3, "all_electrons_eV": 0.941, "VASP_eV": {"F and As at 400 eV": 1.253, "F and As_d at 400 eV": 0.141, "F_h_GW and As_sv_GW at 900 eV": 0.989}}, {"distance_Å": 1.4, "all_electrons_eV": -2.476, "VASP_eV": {"F and As at 400 eV": -2.193, "F and As_d at 400 eV": -2.631, "F_h_GW and As_sv_GW at 900 eV": -2.441}}, {"distance_Å": 1.5, "all_electrons_eV": -4.299, "VASP_eV": {"F and As at 400 eV": -4.138, "F and As_d at 400 eV": -4.245, "F_h_GW and As_sv_GW at 900 eV": -4.275}}, {"distance_Å": 1.6, "all_electrons_eV": -5.175, "VASP_eV": {"F and As at 400 eV": -5.103, "F and As_d at 400 eV": -5.099, "F_h_GW and As_sv_GW at 900 eV": -5.157}}, {"distance_Å": 1.8, "all_electrons_eV": -5.467, "VASP_eV": {"F and As at 400 eV": -5.451, "F and As_d at 400 eV": -5.439, "F_h_GW and As_sv_GW at 900 eV": -5.46}}, {"distance_Å": 2.0, "all_electrons_eV": -4.932, "VASP_eV": {"F and As at 400 eV": -4.93, "F and As_d at 400 eV": -4.93, "F_h_GW and As_sv_GW at 900 eV": -4.928}}]}, "notes_on_the_results": {"doubts": ["At 0.25 Å a coupled-cluster amplitude is over 0.25, so one determinant describes the pair poorly, and MP2 and CCSD(T) are less sure there."]}, "run_times": ["a free atom's levels in PySCF, in r²SCAN and then Hartree–Fock, to choose its frozen core, 2 runs (1 atoms): 3 s each on 16 vCPUs (AMD EPYC, Intel Xeon).", "all-electron runs of a free atom in PySCF: a search of its configurations in r²SCAN, and then LDA, PBE0, ωB97M-V, Hartree–Fock, MP2 and CCSD(T), 2 runs (1 atoms): 5 to 35 s each on 16 vCPUs (AMD EPYC).", "all-electron runs of the pair at each distance in PySCF: a search of its configurations in r²SCAN, and then LDA, PBE0, ωB97M-V, Hartree–Fock, MP2 and CCSD(T) (2 atoms): 2,228 s on 16 vCPUs (AMD EPYC).", "a search of the pair's configurations, in all-electron Hartree–Fock in PySCF (2 atoms): 86 s on 16 vCPUs (AMD EPYC).", "all-electron r²SCAN single points without spin in PySCF, of the pair and its atoms (2 atoms): 24 s on 16 vCPUs (AMD EPYC)."]}